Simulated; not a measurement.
{"formula": "Al4SnO7", "space_group": "Pmn2_1", "property": "Raman spectrum", "method": {"name": "harmonic modes at Γ, from force constants, Born charges and Raman tensors by perturbation theory in r²SCAN, with Placzek's formula for a powder's areas at 532 nm and 300 K, off resonance", "program": "The DFT code, with our own scripts for the modes, their symmetries and their areas", "known_error": "In our tests on 40 insulators, half of 110 measured Raman lines were met within 1.4%, and nine in ten within 7%; the line of largest area was the one that is measured strongest in 8 of 10 crystals (whose spectra we took from memory), and no efficiency was set against a measured one."}, "notes": ["Strongest means of largest area. Widths aren't calculated, and a narrow line may stand taller.", "Only a few kinds of bond are examined in naming a mode's motion, so it may also stretch others.", "Stability away from Γ wasn't calculated.", "The values leave out spin–orbit coupling.", "The remaining notes are on the crystal's structure and ground state.", "The gap in r²SCAN is typically 20 to 30% too narrow, by our tests."], "structure": {"cell": {"a": 12.64, "b": 5.177, "c": 4.966}, "sites": [["Al", "4b", 0.1207, 0.1699, 0], ["Al", "4b", 0.2443, 0.6732, 0.0139], ["Sn", "2a", 0, 0.6663, 0.3401], ["O", "2a", 0, 0.3104, 0.1005], ["O", "4b", 0.1237, 0.8375, 0.0835], ["O", "4b", 0.1479, 0.1957, 0.6646], ["O", "4b", 0.2199, 0.3643, 0.1676]], "relaxed_in": "r²SCAN", "starting_structure": "a calculated one from the Alexandria database"}, "values": {"lines_allowed_by_symmetry": 69, "strongest_line_cm-1": 151, "strongest_line_percent_of_area": 24, "strongest_line_efficiency_1e-9_per_cm_per_sr": 52, "total_efficiency_1e-9_per_cm_per_sr": 210, "lines": [{"frequency_cm-1": 55, "symmetry": "A2", "area_percent_of_strongest": 12, "kinetic_energy_and_motion": "Sn 34%, O 33%, Al 33%"}, {"frequency_cm-1": 87, "symmetry": "A1", "area_percent_of_strongest": 11, "kinetic_energy_and_motion": "Sn 85%"}, {"frequency_cm-1": 95, "symmetry": "B2", "area_percent_of_strongest": 1, "kinetic_energy_and_motion": "Sn 77%"}, {"frequency_cm-1": 98, "symmetry": "B1", "area_percent_of_strongest": "<1", "kinetic_energy_and_motion": "O 52%, Al 45%"}, {"frequency_cm-1": 129, "symmetry": "B1", "area_percent_of_strongest": 38, "kinetic_energy_and_motion": "Sn 52%, O 29%, Al 20%"}, {"frequency_cm-1": 131, "symmetry": "B2", "area_percent_of_strongest": 50, "kinetic_energy_and_motion": "Sn 62%, O 21%, Al 17%"}, {"frequency_cm-1": 134, "symmetry": "A2", "area_percent_of_strongest": 1, "kinetic_energy_and_motion": "O 49%, Al 26%, Sn 24%"}, {"frequency_cm-1": 142, "symmetry": "A1", "area_percent_of_strongest": 37, "kinetic_energy_and_motion": "O 83%"}, {"frequency_cm-1": 151, "symmetry": "A1", "area_percent_of_strongest": 100, "kinetic_energy_and_motion": "Sn 50%, O 28%, Al 22%"}, {"frequency_cm-1": 157, "symmetry": "B2", "area_percent_of_strongest": 8, "kinetic_energy_and_motion": "O 79%, Al 18%"}, {"frequency_cm-1": 160, "symmetry": "A2", "area_percent_of_strongest": 3, "kinetic_energy_and_motion": "O 57%, Sn 33%"}, {"frequency_cm-1": 170, "symmetry": "B2", "area_percent_of_strongest": 2, "kinetic_energy_and_motion": "O 71%, Al 29%"}, {"frequency_cm-1": 179, "symmetry": "A2", "area_percent_of_strongest": 1, "kinetic_energy_and_motion": "O 68%, Al 30%"}, {"frequency_cm-1": 186, "symmetry": "B1", "area_percent_of_strongest": 1, "kinetic_energy_and_motion": "O 83%"}, {"frequency_cm-1": 191, "symmetry": "A1", "area_percent_of_strongest": 9, "kinetic_energy_and_motion": "O 63%, Al 25%"}, {"frequency_cm-1": 216, "symmetry": "A2", "area_percent_of_strongest": 2, "kinetic_energy_and_motion": "O 57%, Al 40%"}, {"frequency_cm-1": 219, "symmetry": "B1", "area_percent_of_strongest": "<1", "kinetic_energy_and_motion": "Al 49%, O 49%"}, {"frequency_cm-1": 224, "symmetry": "A1", "area_percent_of_strongest": 33, "kinetic_energy_and_motion": "O 72%, Al 27%"}, {"frequency_cm-1": 227, "symmetry": "B2", "area_percent_of_strongest": "<1", "kinetic_energy_and_motion": "O 52%, Al 34%"}, {"frequency_cm-1": 280, "symmetry": "A2", "area_percent_of_strongest": "<1", "kinetic_energy_and_motion": "Al 57%, O 42%"}, {"frequency_cm-1": 282, "symmetry": "A1", "area_percent_of_strongest": 2, "kinetic_energy_and_motion": "O 78%, Al 21%"}, {"frequency_cm-1": 291, "symmetry": "B1", "area_percent_of_strongest": 2, "kinetic_energy_and_motion": "O 87%"}, {"frequency_cm-1": 297, "symmetry": "B2", "area_percent_of_strongest": "<1", "kinetic_energy_and_motion": "O 79%, Al 20%"}, {"frequency_cm-1": 310, "symmetry": "A1", "area_percent_of_strongest": 3, "kinetic_energy_and_motion": "O 64%, Al 34%"}, {"frequency_cm-1": 315, "symmetry": "B2", "area_percent_of_strongest": 1, "kinetic_energy_and_motion": "O 87%"}, {"frequency_cm-1": 326, "symmetry": "A2", "area_percent_of_strongest": "<1", "kinetic_energy_and_motion": "O 70%, Al 30%"}, {"frequency_cm-1": 344, "symmetry": "A1", "area_percent_of_strongest": 5, "kinetic_energy_and_motion": "O 76%, Al 24%"}, {"frequency_cm-1": 348, "symmetry": "B1", "area_percent_of_strongest": 5, "kinetic_energy_and_motion": "Al 55%, O 44%"}, {"frequency_cm-1": 363, "symmetry": "A2", "area_percent_of_strongest": "<1", "kinetic_energy_and_motion": "O 62%, Al 37%"}, {"frequency_cm-1": 367, "symmetry": "A2", "area_percent_of_strongest": "<1", "kinetic_energy_and_motion": "Al 64%, O 36%"}, {"frequency_cm-1": 381, "symmetry": "A1", "area_percent_of_strongest": 1, "kinetic_energy_and_motion": "Al 56%, O 44%"}, {"frequency_cm-1": 383, "symmetry": "B2", "area_percent_of_strongest": 2, "kinetic_energy_and_motion": "O 76%, Al 23%"}, {"frequency_cm-1": 396, "symmetry": "B1", "area_percent_of_strongest": "<1", "kinetic_energy_and_motion": "O 66%, Al 34%"}, {"frequency_cm-1": 425, "symmetry": "B2", "area_percent_of_strongest": "<1", "kinetic_energy_and_motion": "O 57%, Al 41%"}, {"frequency_cm-1": 432, "symmetry": "A1", "area_percent_of_strongest": "<1", "kinetic_energy_and_motion": "Al 50%, O 47%"}, {"frequency_cm-1": 433, "symmetry": "B1", "area_percent_of_strongest": 9, "kinetic_energy_and_motion": "O 56%, Al 41%"}, {"frequency_cm-1": 438, "symmetry": "B2", "area_percent_of_strongest": "<1", "kinetic_energy_and_motion": "O 58%, Al 41%"}, {"frequency_cm-1": 478, "symmetry": "A1", "area_percent_of_strongest": 2, "kinetic_energy_and_motion": "O 54%, Al 44%"}, {"frequency_cm-1": 487, "symmetry": "A2", "area_percent_of_strongest": "<1", "kinetic_energy_and_motion": "Al 52%, O 47%"}, {"frequency_cm-1": 528, "symmetry": "B1", "area_percent_of_strongest": "<1", "kinetic_energy_and_motion": "Al 73%, O 27%"}, {"frequency_cm-1": 549, "symmetry": "B2", "area_percent_of_strongest": "<1", "kinetic_energy_and_motion": "Al 74%, O 26%"}, {"frequency_cm-1": 587, "symmetry": "B1", "area_percent_of_strongest": "<1", "kinetic_energy_and_motion": "O 62%, Al 38%; stretches Al–O"}, {"frequency_cm-1": 602, "symmetry": "B2", "area_percent_of_strongest": 2, "kinetic_energy_and_motion": "Al 53%, O 46%; stretches Al–O"}, {"frequency_cm-1": 603, "symmetry": "A1", "area_percent_of_strongest": 10, "kinetic_energy_and_motion": "O 66%, Al 34%"}, {"frequency_cm-1": 631, "symmetry": "A2", "area_percent_of_strongest": 1, "kinetic_energy_and_motion": "O 56%, Al 44%; stretches Al–O"}, {"frequency_cm-1": 640, "symmetry": "B1", "area_percent_of_strongest": "<1", "kinetic_energy_and_motion": "Al 59%, O 41%; stretches Al–O"}, {"frequency_cm-1": 644, "symmetry": "B2", "area_percent_of_strongest": 2, "kinetic_energy_and_motion": "O 74%, Al 26%; stretches Al–O"}, {"frequency_cm-1": 646, "symmetry": "A1", "area_percent_of_strongest": 4, "kinetic_energy_and_motion": "Al 52%, O 48%; stretches Al–O"}, {"frequency_cm-1": 670, "symmetry": "A2", "area_percent_of_strongest": "<1", "kinetic_energy_and_motion": "Al 57%, O 43%; stretches Al–O"}, {"frequency_cm-1": 676, "symmetry": "B2", "area_percent_of_strongest": "<1", "kinetic_energy_and_motion": "Al 54%, O 46%; stretches Al–O"}, {"frequency_cm-1": 691, "symmetry": "A1", "area_percent_of_strongest": 17, "kinetic_energy_and_motion": "O 53%, Al 47%; stretches Al–O"}, {"frequency_cm-1": 699, "symmetry": "A2", "area_percent_of_strongest": "<1", "kinetic_energy_and_motion": "O 73%, Al 27%; stretches Al–O"}, {"frequency_cm-1": 701, "symmetry": "B1", "area_percent_of_strongest": 2, "kinetic_energy_and_motion": "O 71%, Al 29%; stretches Al–O"}, {"frequency_cm-1": 702, "symmetry": "A1", "area_percent_of_strongest": 4, "kinetic_energy_and_motion": "O 64%, Al 36%; stretches Al–O"}, {"frequency_cm-1": 714, "symmetry": "B2", "area_percent_of_strongest": 3, "kinetic_energy_and_motion": "O 68%, Al 32%; stretches Al–O"}, {"frequency_cm-1": 720, "symmetry": "A2", "area_percent_of_strongest": 1, "kinetic_energy_and_motion": "O 79%, Al 21%; stretches Al–O"}, {"frequency_cm-1": 730, "symmetry": "A1", "area_percent_of_strongest": 8, "kinetic_energy_and_motion": "O 67%, Al 33%; stretches Al–O"}, {"frequency_cm-1": 740, "symmetry": "B1", "area_percent_of_strongest": "<1", "kinetic_energy_and_motion": "O 78%, Al 22%; stretches Al–O"}, {"frequency_cm-1": 759, "symmetry": "A2", "area_percent_of_strongest": "<1", "kinetic_energy_and_motion": "O 79%, Al 21%; stretches Al–O"}, {"frequency_cm-1": 761, "symmetry": "B2", "area_percent_of_strongest": "<1", "kinetic_energy_and_motion": "O 77%, Al 23%; stretches Al–O"}, {"frequency_cm-1": 772, "symmetry": "A1", "area_percent_of_strongest": 1, "kinetic_energy_and_motion": "O 77%, Al 23%; stretches Al–O"}, {"frequency_cm-1": 773, "symmetry": "B1", "area_percent_of_strongest": "<1", "kinetic_energy_and_motion": "O 73%, Al 27%; stretches Al–O"}, {"frequency_cm-1": 816, "symmetry": "B2", "area_percent_of_strongest": "<1", "kinetic_energy_and_motion": "O 68%, Al 32%; stretches Al–O"}, {"frequency_cm-1": 825, "symmetry": "B1", "area_percent_of_strongest": "<1", "kinetic_energy_and_motion": "O 72%, Al 28%; stretches Al–O"}, {"frequency_cm-1": 838, "symmetry": "A2", "area_percent_of_strongest": 3, "kinetic_energy_and_motion": "O 73%, Al 27%; stretches Al–O"}, {"frequency_cm-1": 960, "symmetry": "A2", "area_percent_of_strongest": "<1", "kinetic_energy_and_motion": "O 75%, Al 25%; stretches Al–O"}, {"frequency_cm-1": 961, "symmetry": "B1", "area_percent_of_strongest": "<1", "kinetic_energy_and_motion": "O 76%, Al 24%; stretches Al–O"}, {"frequency_cm-1": 961, "symmetry": "A1", "area_percent_of_strongest": "<1", "kinetic_energy_and_motion": "O 76%, Al 24%; stretches Al–O"}, {"frequency_cm-1": 1004, "symmetry": "B2", "area_percent_of_strongest": "<1", "kinetic_energy_and_motion": "O 69%, Al 31%; stretches Al–O"}], "optical_modes_by_where_symmetry_allows_them": {"Raman": "17A2", "Raman and infrared": "18A1 + 16B1 + 18B2"}, "mean_electronic_permittivity": 3.04}, "ground_state": {"method": "r²SCAN", "program": "dft", "energy_above_hull_meV_per_atom": 110, "magnetic_order": "none"}, "notes_on_the_results": {"notes": ["In the vibration at 151 cm⁻¹, with the largest move of an atom taken as 0.1 Å, the first-order changes of length include +0.02 to +0.04 Å for Sn–O (2.19 to 2.20 Å long).", "Polar modes are given at their transverse frequencies, with only the Raman area that is scattered within about 15 cm⁻¹ of those. Their longitudinal and oblique waves scatter at other frequencies, up to 1013 cm⁻¹, and are left out of the lines, the total and the shares."]}, "run_times": {"this_property": ["r²SCAN DFPT Γ-point phonons, permittivity and Born charges with their ground state (24 atoms, 32 k-points, further k-points of its own for the field's response): 62 s on 16 vCPUs (AMD EPYC).", "r²SCAN DFPT Raman tensors and χ⁽²⁾ with their ground state (24 atoms, 24 k-points, 50-point k-mesh for the density and further k-points of its own for the field's response): 48 s on 16 vCPUs (AMD EPYC).", "Together these used 29 vCPU-minutes."]}}